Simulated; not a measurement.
{"material": "amorphous SiO₂/largely crystalline HfO₂ with an oxide layer of 50% Be and 50% In", "family": "dipole layers between amorphous silica and largely crystalline hafnia", "design": {"dopant": "Be", "codopant": "In", "share": 50}, "added_cations_1e14_per_cm2": {"Be": 3.63, "In": 3.63}, "method": "Learned potentials made this structure. NEP89 quenched the two films, and PET-MAD relaxed them, and then, with every mass set to 25 u, melted the middle of the stack at 5000 K, held it at 3200 K for 4.5 ps, cooled it to 1400 K in 9 ps and then to 100 K, and relaxed it. r²SCAN at 500 eV (PAW, Γ point, dipole correction) then relaxed it for up to 12 steps, towards 0.12 eV/Å. Atoms tagged 0 stayed where the potentials put them, and those tagged 2 moved as one body. The undoped stacks' and crystalline oxides' values were calculated beforehand in the DFT code, with the same PAW files. A threshold shift is the vacuum step of a blank, which is the same stack with a layer of HfO₂, less this stack's.", "check_against_measurements": "This method missed its check: for six elements, differences between mean shifts were 0.32 V off, where 0.25 was allowed and predicting no change gives 0.44. That supports a large change's direction, and not its size. The other quantities are unchecked. No measured shift was compared for Be. No measured shift was compared for In.", "limits": "There is no silicon channel, gate metal or fixed charge, and the layer was put at the interface by hand. The potentials have no explicit long-range electrostatics. PET-MAD's energies favour large dipoles more than r²SCAN's do, so it probably exaggerates differences between layers. The slab's free faces can set its gap. The melt's height is fixed by an assumed volume for each oxide, which the added thickness mostly repeats.", "note": "This is one small glass. Its step scatters from glass to glass by 0.6 to 1.2 V, depending on the layer, so only the mean of many is a prediction. A state's shares are as the DFT code divides it among the atoms, and another division would give other shares.", "zero_of_the_shifts": "The blank only adds HfO₂ to HfO₂, which should shift nothing, yet its vacuum step lies 0.26 ± 0.05 V from that of the stack with no layer, for an unknown cause. So the zero of these shifts is unsure by about that much, and those from the blank were mostly more negative than the measured ones. This layer's mean shift is negative from the blank and positive from the stack with no layer, so the calculation doesn't show which way it moves a threshold.", "threshold_shift_of_all_cells_V": {"mean": -0.078, "standard_error": 0.077, "cells": 125, "mean_from_the_stack_with_no_layer": 0.182}, "r2SCAN": {"vacuum_step_hafnia_less_silica_eV": -2.873, "slab_gap_eV": 3.418, "highest_filled_state_shares": {"O": 0.94, "Si": 0.04, "Hf": 0.0, "Be": 0.02, "In": 0.0}, "lowest_empty_state_shares": {"O": 0.4, "Si": 0.0, "Hf": 0.6, "Be": 0.0, "In": 0.0}, "threshold_shift_V": 1.372, "largest_force_left_eV_per_angstrom": 0.052, "dopants": {"Be": {"effective_coordination_number": 3.08, "oxygen_bond_angstrom": 1.556, "share_of_its_oxygens_on_Si": 1.0, "share_of_its_oxygens_on_Hf": 0.15}, "In": {"effective_coordination_number": 5.0, "oxygen_bond_angstrom": 2.147, "share_of_its_oxygens_on_Si": 0.82, "share_of_its_oxygens_on_Hf": 0.24}}, "Si_O_Si_bridges": 37, "oxygens_on_one_Si": 23, "O_O_bonds": 0}, "structure_from_the_learned_potentials": {"cell_angstrom": [10.5, 10.5, 28.0], "elements": "O Si O O O O Si O O O Si O O O Si O O Si O Si O Si O O O Si O Si Si O Si Si O O O O Si O O O O O Si O O O O O Si Si Si Si O O O O O O O O Si O O Si Si Si O O Si O Si O O Hf O Hf Hf Hf Hf O Hf O Hf Hf O O Hf O Hf O Hf O Hf O O Hf O O O Hf O Hf O O O O O O O O O O Hf O O O O O O O O O O O Hf Hf Hf O Hf O O Hf O O O O Hf O Hf O Hf O O O O Be Be O O O O In O In O Be O O Be O In In", "tags": "010100001001101001000101011101000010001111011110110101011011111010010011112211221221121212112222111112212221122121222111122212211112121112222121111111111111111111", "positions_angstrom": [[2.121, 7.28, 5.068], [6.77, 9.2, 9.621], [10.264, 1.556, 7.803], [5.955, 1.354, 14.996], [2.691, 8.242, 7.558], [8.355, 8.876, 6.623], [4.831, 10.38, 5.952], [0.05, 10.174, 5.843], [10.256, 7.688, 14.19], [6.27, 8.581, 8.191], [0.687, 0.964, 6.58], [3.6, 8.237, 10.456], [10.465, 9.65, 10.357], [10.127, 7.461, 5.44], [2.452, 7.075, 10.842], [0.096, 8.623, 7.855], [5.405, 4.219, 6.218], [4.621, 5.363, 9.878], [1.073, 3.748, 7.408], [0.381, 2.865, 8.563], [3.674, 9.359, 5.374], [9.498, 3.144, 10.905], [3.021, 3.514, 5.545], [7.482, 7.606, 13.208], [0.8, 4.905, 5.084], [7.662, 3.801, 12.951], [6.882, 6.166, 15.483], [2.297, 9.367, 12.985], [0.868, 6.426, 5.652], [0.402, 9.476, 15.911], [1.425, 3.586, 5.833], [3.498, 0.993, 8.175], [4.831, 1.484, 5.478], [4.603, 10.494, 7.544], [7.959, 10.333, 9.576], [6.742, 6.724, 6.461], [9.913, 8.779, 6.393], [4.023, 2.496, 7.777], [3.341, 0.464, 9.694], [6.017, 3.782, 12.895], [8.606, 9.694, 12.092], [9.467, 1.52, 11.063], [6.857, 8.356, 6.705], [3.13, 5.949, 9.773], [4.32, 3.85, 10.636], [9.635, 3.57, 9.345], [8.342, 5.145, 13.551], [1.055, 6.288, 7.271], [5.297, 5.656, 15.922], [0.3, 7.905, 15.674], [1.317, 7.613, 8.161], [8.233, 8.029, 11.879], [0.813, 2.128, 5.43], [1.641, 8.25, 11.925], [2.126, 0.716, 7.322], [3.496, 10.17, 12.183], [9.695, 7.223, 16.766], [6.137, 9.443, 5.709], [8.254, 0.093, 15.006], [1.17, 7.379, 9.764], [3.976, 9.805, 10.67], [1.508, 2.631, 9.701], [1.694, 7.122, 16.074], [5.452, 5.758, 6.832], [9.173, 10.486, 10.661], [3.242, 7.932, 6.04], [4.287, 6.706, 6.225], [5.567, 9.902, 10.432], [4.372, 2.923, 6.234], [5.309, 5.519, 8.438], [7.578, 1.552, 15.011], [7.391, 7.988, 10.505], [4.366, 6.937, 15.943], [7.903, 5.894, 17.31], [2.509, 3.437, 20.91], [4.259, 4.851, 21.396], [0.798, 5.658, 17.301], [9.442, 3.287, 18.841], [4.258, 10.098, 21.41], [6.013, 5.963, 21.116], [5.833, 8.557, 18.841], [9.508, 3.433, 20.914], [0.758, 4.848, 21.396], [2.632, 8.484, 18.817], [0.758, 4.6, 19.226], [2.508, 0.711, 21.114], [9.577, 8.664, 18.762], [4.258, 8.724, 22.882], [0.95, 0.485, 17.29], [7.755, 3.476, 22.869], [4.25, 0.606, 16.911], [4.177, 4.125, 19.25], [9.51, 2.182, 22.498], [2.508, 8.685, 20.926], [4.255, 3.479, 22.867], [0.76, 10.096, 21.41], [0.086, 3.866, 11.896], [7.706, 7.462, 18.459], [2.799, 1.473, 18.059], [1.802, 3.208, 15.13], [5.987, 9.818, 17.238], [7.761, 4.849, 21.4], [0.758, 6.283, 22.927], [7.692, 9.79, 19.351], [4.259, 1.04, 22.927], [6.006, 3.438, 20.912], [6.006, 8.686, 20.927], [0.828, 9.782, 19.231], [7.762, 4.725, 19.178], [0.759, 1.039, 22.928], [0.762, 3.477, 22.867], [0.65, 1.806, 15.841], [2.509, 7.43, 22.506], [2.721, 9.667, 17.164], [7.764, 6.282, 22.93], [9.508, 0.706, 21.119], [6.011, 0.711, 21.116], [9.513, 4.651, 17.28], [1.976, 5.839, 11.918], [5.557, 1.824, 17.887], [9.409, 10.344, 17.679], [9.51, 5.961, 21.112], [9.507, 8.682, 20.925], [4.259, 6.284, 22.926], [6.028, 3.509, 18.79], [7.757, 10.096, 21.412], [6.009, 2.187, 22.497], [0.456, 2.068, 18.632], [2.36, 3.215, 18.819], [7.806, 2.141, 19.094], [2.159, 4.168, 17.03], [2.51, 2.187, 22.496], [4.284, 9.869, 19.323], [2.508, 5.963, 21.111], [2.908, 8.563, 14.229], [2.735, 3.118, 13.284], [7.514, 0.655, 17.745], [7.759, 1.037, 22.932], [9.51, 7.429, 22.506], [0.759, 8.724, 22.882], [6.011, 7.432, 22.507], [0.905, 7.276, 18.647], [7.754, 8.723, 22.883], [4.266, 7.355, 18.743], [9.678, 7.29, 11.622], [0.309, 8.278, 10.902], [5.376, 4.441, 11.666], [8.04, 3.654, 11.398], [4.625, 4.428, 15.204], [5.578, 5.819, 11.094], [0.688, 4.859, 14.907], [2.232, 3.756, 11.275], [1.138, 10.438, 13.3], [0.074, 5.798, 13.024], [3.398, 1.761, 15.547], [3.116, 7.578, 15.34], [7.973, 2.184, 16.477], [8.098, 2.503, 13.81], [7.528, 6.386, 14.04], [5.976, 5.082, 17.389], [4.647, 2.68, 14.099], [9.818, 9.944, 13.93]]}, "structure_after_r2SCAN": {"cell_angstrom": [10.5, 10.5, 28.0], "elements": "O Si O O O O Si O O O Si O O O Si O O Si O Si O Si O O O Si O Si Si O Si Si O O O O Si O O O O O Si O O O O O Si Si Si Si O O O O O O O O Si O O Si Si Si O O Si O Si O O Hf O Hf Hf Hf Hf O Hf O Hf Hf O O Hf O Hf O Hf O Hf O O Hf O O O Hf O Hf O O O O O O O O O O Hf O O O O O O O O O O O Hf Hf Hf O Hf O O Hf O O O O Hf O Hf O Hf O O O O Be Be O O O O In O In O Be O O Be O In In", "tags": "010100001001101001000101011101000010001111011110110101011011111010010011112211221221121212112222111112212221122121222111122212211112121112222121111111111111111111", "positions_angstrom": [[2.121, 7.28, 5.068], [6.754, 9.264, 9.58], [10.264, 1.556, 7.803], [6.121, 1.787, 15.092], [2.691, 8.242, 7.558], [8.355, 8.876, 6.623], [4.831, 10.38, 5.952], [0.05, 10.174, 5.843], [10.153, 7.81, 14.003], [6.27, 8.581, 8.191], [0.687, 0.964, 6.58], [3.625, 8.275, 10.486], [10.461, 9.743, 10.301], [10.127, 7.461, 5.44], [2.448, 7.145, 10.854], [0.096, 8.623, 7.855], [5.405, 4.219, 6.218], [4.639, 5.399, 9.886], [1.073, 3.748, 7.408], [0.381, 2.865, 8.563], [3.674, 9.359, 5.374], [9.465, 3.212, 10.88], [3.021, 3.514, 5.545], [7.378, 7.807, 13.154], [0.8, 4.905, 5.084], [7.663, 3.985, 12.937], [6.474, 6.146, 15.222], [2.245, 9.496, 12.933], [0.868, 6.426, 5.652], [0.022, 9.588, 15.779], [1.425, 3.586, 5.833], [3.498, 0.993, 8.175], [4.831, 1.484, 5.478], [4.603, 10.494, 7.544], [7.943, 10.395, 9.492], [6.742, 6.724, 6.461], [9.913, 8.779, 6.393], [4.023, 2.496, 7.777], [3.326, 0.483, 9.697], [6.017, 3.886, 12.95], [8.561, 9.794, 11.993], [9.418, 1.589, 11.05], [6.857, 8.356, 6.705], [3.142, 5.988, 9.818], [4.331, 3.895, 10.655], [9.622, 3.596, 9.317], [8.258, 5.406, 13.424], [1.055, 6.288, 7.271], [4.893, 5.68, 15.718], [-0.036, 8.017, 15.541], [1.317, 7.613, 8.161], [8.184, 8.134, 11.826], [0.813, 2.128, 5.43], [1.616, 8.352, 11.891], [2.126, 0.716, 7.322], [3.522, 10.226, 12.188], [9.284, 7.299, 16.502], [6.137, 9.443, 5.709], [8.274, 0.393, 14.848], [1.174, 7.417, 9.768], [3.988, 9.849, 10.671], [1.488, 2.655, 9.72], [1.362, 7.272, 16.032], [5.452, 5.758, 6.832], [9.156, 10.568, 10.569], [3.242, 7.932, 6.04], [4.287, 6.706, 6.225], [5.575, 9.98, 10.42], [4.372, 2.923, 6.234], [5.309, 5.519, 8.438], [7.733, 1.872, 15.05], [7.35, 8.049, 10.46], [4.026, 6.99, 15.851], [7.49, 5.967, 17.085], [2.027, 3.484, 20.719], [3.777, 4.898, 21.205], [0.413, 5.651, 17.016], [8.927, 3.297, 18.522], [3.776, 10.145, 21.218], [5.531, 6.01, 20.924], [5.368, 8.584, 18.652], [9.026, 3.48, 20.723], [0.276, 4.895, 21.205], [2.11, 8.495, 18.644], [0.271, 4.648, 19.0], [2.026, 0.758, 20.922], [9.143, 8.681, 18.571], [3.776, 8.771, 22.69], [0.513, 0.588, 17.145], [7.273, 3.522, 22.677], [3.797, 0.572, 16.935], [3.725, 4.203, 19.092], [9.028, 2.229, 22.307], [2.026, 8.732, 20.735], [3.773, 3.526, 22.676], [0.278, 10.144, 21.218], [0.043, 3.966, 11.861], [7.262, 7.533, 18.243], [2.349, 1.533, 17.967], [1.781, 3.328, 14.998], [5.535, 9.855, 17.062], [7.279, 4.896, 21.208], [0.276, 6.33, 22.736], [7.157, 9.873, 19.162], [3.777, 1.087, 22.735], [5.524, 3.486, 20.721], [5.524, 8.733, 20.735], [0.377, 9.834, 19.075], [7.322, 4.785, 18.95], [0.277, 1.086, 22.736], [0.28, 3.524, 22.675], [0.568, 1.928, 15.685], [2.027, 7.477, 22.314], [2.232, 9.715, 17.046], [7.282, 6.33, 22.738], [9.026, 0.753, 20.927], [5.529, 0.758, 20.924], [9.084, 4.756, 17.023], [1.952, 5.925, 11.94], [5.162, 1.879, 17.745], [8.951, 10.363, 17.552], [9.028, 6.008, 20.92], [9.025, 8.729, 20.733], [3.777, 6.331, 22.734], [5.566, 3.579, 18.626], [7.275, 10.143, 21.22], [5.527, 2.234, 22.305], [0.002, 2.133, 18.481], [1.875, 3.285, 18.673], [7.303, 2.186, 19.025], [1.888, 4.271, 16.928], [2.028, 2.234, 22.304], [3.84, 9.946, 19.113], [2.026, 6.01, 20.92], [2.744, 8.746, 14.252], [2.692, 3.12, 13.176], [7.048, 0.734, 17.628], [7.277, 1.084, 22.74], [9.028, 7.476, 22.314], [0.277, 8.771, 22.69], [5.529, 7.479, 22.316], [0.38, 7.339, 18.467], [7.272, 8.77, 22.691], [3.777, 7.41, 18.615], [9.621, 7.393, 11.526], [0.287, 8.364, 10.843], [5.386, 4.481, 11.673], [8.007, 3.72, 11.393], [4.096, 4.473, 15.046], [5.617, 5.851, 11.091], [0.55, 4.956, 14.86], [2.211, 3.848, 11.222], [1.111, 10.612, 13.166], [-0.012, 5.925, 12.916], [3.31, 1.748, 15.443], [2.794, 7.707, 15.31], [8.092, 2.308, 16.631], [8.292, 2.886, 13.936], [7.291, 6.534, 13.886], [5.583, 5.083, 17.15], [4.603, 2.678, 14.04], [9.774, 10.154, 13.747]]}, "run_times": ["melt and quench of 2 cells with the learned potential PET-MAD, 64 runs (162 atoms): 2,107 to 5,176 s each on 4 vCPUs (AMD EPYC, Intel Xeon).", "r²SCAN relaxation, 128 runs (162 atoms): 114 to 849 s each on 16 vCPUs (AMD EPYC, Intel Xeon).", "HSE06 single point, 4 runs (162 atoms): 663 to 802 s each on 16 vCPUs (Intel Xeon)."]}